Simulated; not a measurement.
{"material": "an amorphous solid of 21.0% Se, 79.0% Te by atoms", "nominal_atomic_percent": {"Se": 21.0, "Te": 79.0}, "how_its_cells_were_made": "A learned potential (a NEP) cooled 6 melts of about 100 atoms (starting temperature 1200 K) at 0.7 K/ps, under 0.3 GPa, and another, PET-MAD, annealed them. VASP, in r²SCAN+rVV10 without spin, then relaxed each glass's atoms and volume at 0 K. The melts were cooled under a load, which was chosen to bring six trial glasses near their measured densities. So fast a quench leaves more disorder than a real glass has, and the composition may really crystallise or unmix.", "cell": "Number 6 of 6. One cell's values scatter about the glass's.", "atoms_in_the_cell": {"Se": 21, "Te": 79}, "structure": {"method": "A learned potential's quench, last relaxed in r²SCAN+rVV10 by our DFT code.", "cubic_cell_side_angstrom": 15.116, "positions_angstrom": {"Se": [[13.98, 8.12, 4.87], [3.91, 12.57, 7.29], [10.09, 1.41, 9.4], [7.75, 10.1, 12.96], [7.67, 12.68, 1.05], [8.1, 5.92, 13.44], [4.01, 3.17, 6.67], [13.38, 10.71, 9.38], [3.38, 13.77, 12.86], [2.12, 7.08, 11.08], [5.24, 8.36, 2.56], [4.13, 11.73, 13.78], [0.93, 13.52, 9.43], [4.01, 14.34, 1.15], [14.12, 8.02, 12.5], [1.88, 3.44, 5.5], [10.22, 5.47, 3.36], [1.05, 13.49, 13.53], [11.09, 0.89, 1.14], [4.78, 2.68, 1.98], [6.55, 0.57, 12.09]], "Te": [[3.69, 12.92, 10.13], [12.04, 14.37, 7.98], [9.63, 13.64, 12.72], [8.87, 1.23, 7.17], [8.99, 9.13, 15.02], [14.83, 5.31, 7.33], [11.53, 10.27, 14.59], [1.61, 2.35, 13.42], [11.02, 7.81, 11.7], [1.67, 12.9, 1.36], [11.92, 5.25, 14.91], [6.53, 2.22, 8.47], [14.85, 1.08, 9.12], [8.36, 7.59, 10.83], [7.0, 12.61, 13.5], [7.44, 3.57, 12.5], [1.99, 8.6, 1.98], [9.57, 1.16, 3.15], [13.45, 14.15, 14.42], [8.42, 9.39, 8.57], [0.82, 0.81, 6.55], [4.39, 1.63, 10.85], [2.35, 7.69, 6.86], [14.49, 9.62, 1.21], [1.19, 9.56, 5.0], [11.66, 1.88, 5.06], [7.79, 4.53, 1.52], [14.46, 6.07, 14.26], [6.3, 3.84, 3.72], [11.79, 2.51, 12.69], [4.31, 3.31, 13.13], [13.73, 2.7, 3.53], [3.96, 11.21, 4.68], [12.09, 5.63, 10.26], [11.0, 12.99, 0.29], [6.26, 13.71, 7.26], [1.42, 9.91, 8.4], [0.43, 4.15, 11.63], [0.03, 10.12, 13.72], [10.41, 7.33, 6.88], [13.14, 3.26, 8.15], [3.54, 0.52, 7.02], [3.67, 5.15, 0.63], [6.42, 12.04, 10.45], [3.49, 0.67, 3.22], [5.69, 8.64, 8.16], [6.44, 14.59, 4.4], [14.79, 0.11, 2.78], [0.5, 5.94, 3.06], [11.25, 7.14, 1.72], [9.59, 2.17, 14.32], [8.84, 13.16, 4.29], [14.67, 12.24, 11.11], [6.08, 7.06, 5.92], [6.88, 15.08, 1.31], [2.55, 7.54, 14.34], [4.95, 8.77, 13.58], [3.68, 5.83, 9.42], [1.12, 3.92, 0.87], [8.11, 5.36, 6.72], [11.06, 10.31, 3.78], [13.82, 7.39, 8.94], [8.69, 8.99, 4.0], [11.91, 5.55, 5.33], [9.85, 12.65, 8.06], [13.71, 12.87, 6.32], [7.65, 4.58, 9.56], [2.95, 9.51, 10.73], [10.9, 10.79, 9.97], [12.88, 13.47, 3.75], [2.09, 3.44, 9.49], [4.2, 10.59, 1.74], [1.96, 13.13, 4.18], [2.91, 5.62, 4.36], [12.68, 15.03, 11.91], [12.38, 9.51, 6.28], [8.15, 14.47, 10.33], [6.42, 6.91, 0.26], [7.41, 10.97, 5.41]]}}, "density": {"method": "The volume that VASP's r²SCAN+rVV10 gave after the learned potential's quench.", "known_error": "It was about 4% under the measured density in 32 chalcogenide glasses and films.", "g_per_cm3": 5.64}, "thermal_conductivity": {"method": "Calculated by the harmonic theory of Allen and Feldman, in r²SCAN+rVV10 without spin, by our plane-wave PAW DFT code. That relaxed the cell's atoms again at its volume, to 0.003 eV/Å, and found its force constants by perturbation theory, at 300 eV and Γ. They were interpolated to 4×4×4 wavevectors. The long-ranged forces of the Born charges are left out in this cell, where the filled and empty levels at that k-point, which may be a defect's, lie within 0.5 eV, and the levels there are smeared by 0.05 eV. A mode's diffusivity sums its couplings to the others by the heat flux, and we gave that sum's delta function a Gaussian's standard deviation of 0.26 meV, which is four spacings of the lower half of the modes. The modes have Bose–Einstein statistics, and the structure is frozen at every temperature. Anharmonicity, the long free paths of sound waves, any electrons' heat and a film's interfaces are left out.", "known_error": "It usually reads low, and it failed its check on changes. For about 35 chalcogenide glasses and films at room temperature, it gave a median of about 0.75 of the measured value, and 0.6 to 1.15 for eight in ten. Most bulk selenides read about 0.7, as did Ge₂Sb₂Te₅, the best-measured film, while one laboratory's films and two Te-rich glasses mostly read high. It followed the changes among bulk Ge–Ga–Se glasses, but among like tellurides it did worse than assuming none. Other temperatures are unchecked, and many such glasses soften or crystallise below 600 K.", "cautions": ["Some of these results are doubtful; see the notes after them."], "at_300_k_w_per_m_k": 0.158, "along_x_y_and_z_at_300_k_w_per_m_k": [0.16, 0.149, 0.165], "by_temperature_w_per_m_k": {"100 K": 0.149, "150 K": 0.154, "200 K": 0.157, "250 K": 0.157, "300 K": 0.158, "400 K": 0.159, "500 K": 0.159, "600 K": 0.159}, "notes_on_the_results": {"cautions": ["In this cell, some interpolated modes away from Γ are imaginary, and are left out."]}}, "run_times": ["r²SCAN+rVV10 relaxation, perturbation theory and Allen–Feldman sums in our DFT code (100 atoms): 3,279 s on 16 vCPUs (AMD EPYC)."]}